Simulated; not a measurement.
{"formula": "GeTeSe", "space_group": "C2/m", "property": "lattice thermal conductivity", "of": {"temperature_K": 300}, "method": {"name": "the phonons' Boltzmann equation with three-phonon, four-phonon and isotope scattering but none by electrons, and wave-like tunnelling between branches, on forces from r²SCAN+rVV10", "program": "The DFT code, phono3py 4.13 and FourPhonon 1.3, with our own scripts for the force constants", "known_error": "In our test on six metals, against the lattice's part in published calculations that have the electrons' scattering, three came within 15% and three were about 2 to 4 times too high, and four carbides and nitrides that we checked for their high values were 4 to 9 times too high."}, "notes": ["Te and Se are ordered here on sites with like surroundings, over which a real sample may mix them at random. The conductivity is the ordered model's. Scattering by disorder is left out, so the disordered alloy's may be several times lower, above all where it mixes unlike masses.", "The conductivity is a mean over directions, for the perfect lattice as it is at 0 K, whether or not that survives to this temperature.", "The force constants were fitted to the forces in 244 randomly displaced supercells, without the long-range forces of Born charges, which need a gap.", "Across weak bonds the value is the least sure: in three layered crystals, other random supercells moved it by 11 to 24%, and the ratio of the best direction to the worst by up to 37%.", "The strongest bonds set the cubic forces' share, which says little of a loosely held atom.", "The carriers' medians are weighted by the heat that each mode carries, and that of the free path needn't be the product of the other two. These medians follow whichever modes still carry the heat, so more scattering can raise them.", "The carriers' speed along a direction is only its part that way, and the figures that name no direction are of the mean.", "Branches are counted from the lowest at each wavevector.", "The phonons' mesh has 2,090 wavevectors, and a listed mode's share of the heat is that of all its equivalent wavevectors together. The modes nearest Γ also stand for the longer waves that the mesh misses, so their shares, and those of the lowest frequencies, depend on the mesh.", "Tunnelling between branches is in the conductivity, and is left out of the shares of the heat and of the medians.", "The heat capacity and the diffusivity too are the vibrations' alone.", "The supercells' electrons are smeared by 0.2 eV, which weakens any anomaly that comes from the Fermi surface.", "Wavevectors q are in the reciprocal axes of the conventional cell.", "The values leave out spin–orbit coupling."], "caution": "Some of these results are doubtful; see the notes after them.", "structure": {"cell": {"a": 14.567, "b": 3.702, "c": 6.465, "beta": 93.72}, "sites": [["Ge", "4i", 0.1024, 0, 0.1345], ["Te", "4i", 0.0636, 0, 0.7324], ["Se", "4i", 0.3047, 0, 0.737]], "relaxed_in": "r²SCAN+rVV10", "starting_structure": "a calculated one from the Alexandria database"}, "values": {"conductivity_W_per_m_K": 2.3, "conductivity_by_axis_W_per_m_K": {"a": 0.59, "b": 5.7, "c": 0.58}, "principal_conductivities_W_per_m_K": [0.55, 0.62, 5.7], "isotopically_pure_conductivity_W_per_m_K": 2.3, "conductivity_in_100_nm_grains_W_per_m_K": 2.0, "conductivity_by_axis_within_one_100_nm_grain_W_per_m_K": {"a": 0.45, "b": 5.1, "c": 0.51}, "frequency_below_which_heat_is_carried_in_100_nm_grains_cm-1": {"50%": 60, "90%": 104}, "percent_of_heat_by_the_lowest_three_branches_in_100_nm_grains": 34, "lattice_thermal_diffusivity_mm2_per_s": 1.7, "isochoric_heat_capacity_MJ_per_m3_K": 1.37, "heat_carriers": {"median_free_path_nm": 11, "median_speed_km_per_s": 2.0, "median_lifetime_ps": 3.8, "percent_of_heat_capacity_that_carries_half_the_heat": 6.6}, "heat_carriers_along_the_best_direction": {"median_speed_km_per_s": 2.2, "median_lifetime_ps": 3.6, "percent_of_heat_capacity_that_carries_half_the_heat": 5.3}, "heat_carriers_along_the_worst_direction": {"median_speed_km_per_s": 0.92, "median_lifetime_ps": 7.1, "percent_of_heat_capacity_that_carries_half_the_heat": 0.9}, "frequency_below_which_heat_is_carried_cm-1": {"50%": 59, "90%": 103}, "percent_of_heat_by_frequency_cm-1": {"0 to 20": 12, "20 to 40": 19, "40 to 60": 21, "60 to 80": 22, "80 to 100": 14, "100 to 120": 7, "120 to 140": 1, "over 140": 5}, "percent_of_heat_by_branch": {"1": 12, "2": 13, "3": 11, "4": 7, "5": 8, "6": 12, "7 to 18": 37}, "modes_that_carry_the_most_heat": [{"branch": 3, "at": "q = (1/5, 0, 0)", "equivalent_wavevectors": 2, "frequency_cm-1": 16, "speed_km_per_s": 3.2, "lifetime_ps": 48, "percent_of_heat": 1.2}, {"branch": 2, "at": "q = (0, 1/19, 0)", "equivalent_wavevectors": 2, "frequency_cm-1": 6, "speed_km_per_s": 1.3, "lifetime_ps": 110, "percent_of_heat": 0.5}, {"branch": 2, "at": "q = (1/5, 0, 0)", "equivalent_wavevectors": 2, "frequency_cm-1": 6, "speed_km_per_s": 1.4, "lifetime_ps": 100, "percent_of_heat": 0.5}, {"branch": 1, "at": "q = (1/5, 1/19, 0)", "equivalent_wavevectors": 4, "frequency_cm-1": 9, "speed_km_per_s": 1.3, "lifetime_ps": 56, "percent_of_heat": 0.4}, {"branch": 3, "at": "q = (1/5, 0, −1/11)", "equivalent_wavevectors": 2, "frequency_cm-1": 16, "speed_km_per_s": 2.4, "lifetime_ps": 30, "percent_of_heat": 0.4}, {"branch": 3, "at": "q = (1/5, 1/19, 0)", "equivalent_wavevectors": 4, "frequency_cm-1": 18, "speed_km_per_s": 2.3, "lifetime_ps": 16, "percent_of_heat": 0.4}, {"branch": 1, "at": "q = (1/5, 0, 0)", "equivalent_wavevectors": 2, "frequency_cm-1": 3, "speed_km_per_s": 0.83, "lifetime_ps": 200, "percent_of_heat": 0.3}, {"branch": 3, "at": "q = (0, 0, 1/11)", "equivalent_wavevectors": 2, "frequency_cm-1": 14, "speed_km_per_s": 2.8, "lifetime_ps": 16, "percent_of_heat": 0.3}], "heat_capacity_weighted_anharmonic_linewidth_percent_of_frequency": 2.7, "cubic_forces_at_classical_thermal_displacements_percent_of_harmonic": 20, "four_phonon_percent_of_heat_carrying_phonons_scattering": 12, "tunnelling_percent_of_conductivity": 4}, "ground_state": {"method": "r²SCAN+rVV10", "program": "dft", "energy_above_hull_meV_per_atom": 59, "magnetic_order": "none"}, "notes_on_the_results": {"notes": ["The direction of the lowest principal value lies 39° from c.", "In r²SCAN+rVV10 the crystal has no gap, or one of under 0.1 eV. Heat that electrons carry, which is most of a good metal's, is left out, and so is their scattering of phonons. In our test, InAs, InSb and black phosphorus, whose calculated gaps are under 0.1 eV, came within 13% of their measured conductivities. Cu, TiC and θ-TaN came within 15% of the lattice's part in published calculations that have that scattering, but W was 4 times as high. Al was about 2 to 3.5 times as high as published even without it. TiN, HfN, TaC and NbC, which were checked for their high values, were 4 to 9 times as high as published lattice parts.", "The conductivity would be 21% higher without four-phonon scattering, and 25% lower in the relaxation-time approximation.", "Our own correction for the longest sound waves, which phono3py's mesh samples poorly, gives 3% of the conductivity.", "The grains' walls are taken to scatter every phonon. The conductivity in grains includes 0.08 W/(m K) of tunnelling, which was calculated again with the walls' scattering added to the modes' widths. The values by axis within one grain include tunnelling.", "Tunnelling isn't calculated again for the mean values without four-phonon scattering and with one isotope of each element, but is held at 0.08 W/(m K).", "By the fitted force constants, the lowest optical mode at Γ is 28 cm⁻¹, moving the atoms mostly along b, with 90% of its kinetic energy on Te; and the lowest mode of the waves that double the cell, at q = (1, 0, 1/2), is 12 cm⁻¹, moving the atoms mostly along b, with 65% of its kinetic energy on Te, 18% on Ge and 17% on Se. Under 40 cm⁻¹ the fit can be off by tens of cm⁻¹, and can hide a weak instability. A mode can be low because its atoms are heavy, so these shares needn't show which atom is held most loosely.", "A separate calculation of its harmonic spectrum, by frozen waves, found no imaginary mode at its own wavevectors."]}, "run_times": {"this_property": ["Drawing of randomly displaced supercells: 1 s on 4 vCPUs (AMD EPYC).", "r²SCAN+rVV10 single point, 248 runs: from 8 s (18 atoms, 42 k-points) to 46 s (30 atoms, 4×4×4 k-mesh) on 16 vCPUs (AMD EPYC), summing to 70 min.", "phono3py and FourPhonon, phonon Boltzmann transport with three-phonon scattering and randomly sampled four-phonon processes, after a fit of force constants to given forces (6 atoms, 2,090 three-phonon q-points): 5.2 min on 16 vCPUs (AMD EPYC).", "Together these used 20 vCPU-hours."]}}